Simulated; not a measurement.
{"formula": "Ag3Mg2RuO6", "space_group": "C2/m", "property": "relaxed structure and formation energy", "method": {"name": "r²SCAN", "program": "dft", "known_error": "On oxides and halides in our tests, it missed measured formation enthalpies by 0.07 eV per atom and volumes by 1% on average. Its competing phases and elements may have used any of our builds. Put on one zero, their energies agreed within 0.13 meV per atom in nine of ten, but about one magnetic run in fifty ended in another state."}, "notes": ["DFT took every step of the relaxation. No distortion of lower symmetry was looked for, except any that an order of spins or orbitals brings, so the crystal may be unstable against one.", "The hull is built from a list of measured and predicted phases of these elements, in the same method. Most of those were relaxed by a learned potential and then loosely by DFT, which in a few left the potential's cell as it was.", "In our tests the cohesive energies of 22 transition metals missed by 0.4 eV per atom on average, and a compound carries its elements' errors in proportion.", "A label such as Ag1 counts that element's sites, in the structure's order.", "The formation energy is relative to fcc Ag, hcp Mg, hcp Ru and O₂ molecules.", "Our list of phases has no other structure of this formula, so none was compared.", "Its gap is called direct or indirect in the zone of the magnetic cell, which is twice as large as the crystal's primitive cell and folds its bands.", "The calculation leaves out spin–orbit coupling, which is strong on Ru, and can change or remove the moments, and with them the order and any gap.", "r²SCAN can choose the wrong magnetic order, or give one to a crystal that really has none."], "caution": "Some of these results are doubtful; see the notes after them.", "values": {"formation_energy_eV_per_atom": -1.348, "energy_above_hull_meV_per_atom": 24, "cohesive_energy_eV_per_atom": 4.3, "band_gap_eV": 0.83, "gap_is_direct": true, "least_direct_gap_eV": 0.83, "density_g_per_cm3": 6.74, "volume_Å3_per_atom": 11.68, "magnetic_order": "antiferromagnetic", "kind_of_order_is_decided_in_this_method": true, "net_moment_μB_per_formula_unit": 0.0, "dimensions_of_bonding": 3, "is_polar": false, "nearest_neighbours_Å": {"Ru–O": 1.97, "Mg–O": 2.08, "Ag–O": 2.41}, "neighbours": {"Ag1": "4 O at 2.41 Å and 6 Ag (2 at 2.97 and 4 at 3.05 Å) [AgO₄ square, angles 73 to 107°]", "Ag2": "6 O (2 at 2.43, 2 at 2.48 and 2 at 2.92 Å) and 6 Ag (1 at 2.97, 2 at 3.01 and 3 at 3.05 Å)", "Mg": "6 O (4 at 2.08 and 2 at 2.09 Å) [MgO₆ octahedron, angles 80 to 97°]", "Ru": "6 O at 1.97 Å [RuO₆ octahedron, angles 86 to 94°]", "O1": "1 Ru at 1.97 Å, 2 Mg at 2.09 Å and 2 Ag at 2.43 Å", "O2": "1 Ru at 1.97 Å, 2 Mg at 2.08 Å and 3 Ag (1 at 2.41, 1 at 2.48 and 1 at 2.92 Å)"}, "shortest_distances_of_other_pairs_Å": {"Mg–Mg": 2.98, "Mg–Ru": 3.0, "Ag–Ru": 3.21, "Ag–Mg": 3.21}, "lowest_mixture_of_other_formulas": [{"formula": "Ag2O", "space_group": "Pn-3m", "share_of_atoms": 0.375, "formation_energy_eV_per_atom": -0.148, "structure_is_from": "the Materials Project"}, {"formula": "MgRu2O6", "space_group": "P4_2/mnm", "share_of_atoms": 0.375, "formation_energy_eV_per_atom": -1.529, "structure_is_from": "OQMD"}, {"formula": "MgO", "space_group": "Fm-3m", "share_of_atoms": 0.25, "formation_energy_eV_per_atom": -2.973, "structure_is_from": "the Materials Project"}], "energy_above_that_mixture_meV_per_atom": 24, "lower_form_from_a_second_start": {"space_group": "C2/m", "cell": {"a": 5.279, "b": 9.137, "c": 7.137, "beta": 119.51}, "sites": [["Ag", "2a", 0, 0, 0], ["Ag", "4g", 0, 0.3362, 0], ["Mg", "4h", 0, 0.3333, 0.5], ["Ru", "2c", 0, 0, 0.5], ["O", "4i", 0.7938, 0, 0.6655], ["O", "8j", 0.2316, 0.3413, 0.3346]]}}, "structure": {"cell": {"a": 5.283, "b": 8.993, "c": 6.422, "beta": 113.26}, "sites": [["Ag", "2a", 0, 0, 0], ["Ag", "4g", 0, 0.3306, 0], ["Mg", "4h", 0, 0.3341, 0.5], ["Ru", "2c", 0, 0, 0.5], ["O", "4i", 0.4003, 0, 0.6832], ["O", "8j", 0.0752, 0.1587, 0.3218]], "relaxed_in": "r²SCAN", "before_relaxation": {"source": "a calculated one from the Alexandria database", "space_group": "C2/m", "cell": {"a": 5.38, "b": 9.09, "c": 6.414, "beta": 110.8}, "sites": [["Ag", "2a", 0, 0, 0], ["Ag", "4g", 0, 0.3314, 0], ["Mg", "4h", 0, 0.3343, 0.5], ["Ru", "2c", 0, 0, 0.5], ["O", "4i", 0.3899, 0, 0.683], ["O", "8j", 0.0881, 0.159, 0.3238]]}}, "notes_on_the_results": {"notes": ["In a separate calculation of its elastic constants at 0 K, a strain lowered the structure's energy, so it came out mechanically unstable. These values are for it undistorted.", "Through its 4 O, Ag1 shares edges with 2 Ag and 2 Ru, and corners with 4 Ag (Ag–O–Ag 69°) and 8 Mg. Through its 6 O, Ag2 shares edges with 4 Ag, 4 Mg and 2 Ru, and corners with 2 Ag (Ag–O–Ag 69°), 4 Mg and 2 Ru. Through its 6 O, Mg shares edges with 4 Ag, 3 Mg and 3 Ru, and corners with 8 Ag. Through its 6 O, Ru shares edges with 6 Ag and 6 Mg, and corners with 4 Ag.", "Started from a learned potential's guess instead, DFT relaxes the crystal into another form, with space group C2/m and 12.48 Å³ per atom, which is 98 meV per atom lower, and which the energy above the hull doesn't count. That form is antiferromagnetic, with moments of up to 1.60 μB within atomic spheres.", "Neighbours in that form: Ag1 has 2 O at 2.08 Å (180° apart) and 6 Ag (4 at 3.03 and 2 at 3.07 Å). Ag2 has 2 O at 2.08 Å (177° apart) and 6 Ag (1 at 2.99, 2 at 3.03 and 3 at 3.07 Å). Mg has 6 O (2 at 2.07 and 4 at 2.08 Å) [MgO₆ octahedron, angles 79 to 98°]. Ru has 6 O at 1.96 Å [RuO₆ octahedron, angles 85 to 95°]. O1 has 1 Ru at 1.96 Å, 2 Mg at 2.08 Å and 1 Ag at 2.08 Å. O2 has 1 Ru at 1.96 Å, 2 Mg at 2.07 and 2.08 Å and 1 Ag at 2.08 Å. The shortest Mg–Mg distance is 3.05 Å, Mg–Ru 3.05 Å, Ag–Ru 3.56 Å and Ag–Mg 3.57 Å.", "The other values and the later notes are of the crystal, and not of that form.", "Without a U, the gap in r²SCAN of a compound with moments on an open d shell can be several times too narrow."]}, "run_times": {"relaxation_and_ground_state": ["The learned potential PET-MAD, first guess at the structure, which DFT may not use (12 atoms): 20 s on 4 vCPUs (AMD EPYC).", "r²SCAN single point, 6 runs (12 atoms): from 10 s (192 k-points, light settings) to 15 s (80 k-points, spin-polarised) on 4 vCPUs (AMD EPYC), summing to 73 s.", "r²SCAN single point, 29 runs (spin-polarised): from 8 s (12 atoms, 192 k-points, light settings) to 52 s (24 atoms, 350 k-points) on 16 vCPUs (AMD EPYC), summing to 7.4 min.", "r²SCAN relaxation, 3 runs (12 atoms, spin-polarised): from 11 s (63 k-points, 5 steps) to 15 s (135 k-points, 7 steps) on 16 vCPUs (AMD EPYC), summing to 38 s.", "r²SCAN single point with band energies, 2 runs (24 atoms, 147 k-points, spin-polarised): 30 s (bands at 11 k-points) and 47 s (bands at 135 k-points) on 16 vCPUs (AMD EPYC).", "Together these used 2.6 vCPU-hours."]}}